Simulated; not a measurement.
{"formula": "Ge3N4", "space_group": "Fd-3m", "property": "the elastic constants, and the bulk, shear and Young's moduli, in HSE06", "method": {"name": "small strains in HSE06, starting from the crystal as relaxed in HSE06", "program": "dft", "run_in": "HSE06", "as_run": ["The DFT code strained the relaxed crystal in HSE06. Its stresses are corrected for a coarse k-mesh by runs of r²SCAN."], "in_general": "The crystal is relaxed in HSE06, with D3 dispersion if its ground state is in HSE06+D3 or has layers, chains or molecules, and strained slightly along each independent direction, in its magnetic order. Each cell's atoms are relaxed on a coarse k-mesh, and r²SCAN's change of stress on a fine one corrects for that, except in magnetic, correlated or nearly gapless insulators. The moduli are Hill's means at 0 K. The DFT code relaxes the crystal and each strained cell's atoms, and gives the stresses. Our own scripts combine them and fit the constants."}, "notes": ["The DFT code strained the relaxed crystal in HSE06. Its stresses are corrected for a coarse k-mesh by runs of r²SCAN."], "structure": {"origin_choice": 2, "cell": {"a": 8.191}, "sites": [["Ge", "8a", 0.125, 0.125, 0.125], ["Ge", "16d", 0.5, 0.5, 0.5], ["N", "32e", 0.2581, 0.2581, 0.2581]], "relaxed_in": "HSE06", "starting_structure": "a calculated one from the Materials Project"}, "values": {"bulk_modulus_in_HSE06_in_GPa": 259, "shear_modulus_in_HSE06_in_GPa": 185, "Young's_modulus_in_HSE06_in_GPa": 449}, "notes_on_the_results": {"notes": ["Elastic constants in GPa (atoms relaxed under strains of about 1%): C₁₁ = 420, C₁₂ = 179, C₄₄ = 248.", "A polycrystal, by Hill's mean: bulk modulus 259 GPa, shear modulus 185 GPa, Young's modulus 449 GPa, Poisson's ratio 0.21.", "Held at the hybrid's lattice and not its own, and with its atoms relaxed, r²SCAN gives a bulk modulus of 258 GPa and a shear modulus of 185 GPa."]}, "run_times": {"this_calculation": ["r²SCAN relaxation in a fixed cell for the elastic constants, 2 runs (14 atoms, 5×5×5 k-mesh): 15 s (3 steps) and 29 s (5 steps) on 4 vCPUs (AMD EPYC).", "r²SCAN relaxation in a fixed cell for the elastic constants (14 atoms, 5×5×5 k-mesh, 4 steps): 9 s on 16 vCPUs (AMD EPYC).", "HSE06 relaxation in a fixed cell for the elastic constants, 2 runs (14 atoms, 4×4×4 k-mesh, 3 steps): 87 s to 2.5 min each on 16 vCPUs (Intel Xeon).", "r²SCAN single point for the elastic constants, 4 runs (14 atoms): from 8 s (4×4×4 k-mesh) to 10 s (5×5×5 k-mesh) on 4 vCPUs (AMD EPYC), summing to 35 s.", "Together these used 70 vCPU-minutes."]}}